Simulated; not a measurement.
{"step": "TiF2* → TiF* + F*", "face": "C54-TiSi₂(131)", "about": "Part of a network of reactions for the thermal atomic layer deposition of TiSi2 on itself. The slab was cut from the crystal at rev-vdW-DF2's lattice (a = 4.805, b = 8.267, c = 8.541 Å), and is 7.5 Å thick, with its lowest 50% of atoms held and Si and Ti outermost. In rev-vdW-DF2 its surface energy is 10% above that of the lowest face that was tried, (111), at chemical potentials midway between those of the film's equilibria with its two neighbouring solids. In rev-vdW-DF2's tests of this slab with Cl, CO and an adatom, a finer k-mesh than the energies' moved an energy of adsorption by up to 0.01 eV (0.8%), a wider cell (where the site was the same) by 0.008 eV (0.5%), and more held layers by 0.01 eV (0.7%), where the percentages are of those energies' mean size. By rev-vdW-DF2's static energies this ending would take up more Si even at the film's Si-poor limit, so a lone fragment here binds to a face that would probably be partly covered. The film is taken to be this form of the crystal, though it may grow in another, or be amorphous.", "method": "Plane-wave PAW DFT in our DFT code. rev-vdW-DF2 made the structures and vibrations, from starts that learned potentials proposed, and r²SCAN+rVV10, optB88-vdW and RPBE are single points on those structures. optB88-vdW is close kin to rev-vdW-DF2, so their agreement shows little, and RPBE has no dispersion, so it binds large fragments too weakly. A star marks what is adsorbed. Each fragment is alone in its cell on a clean face, where a film that grows is crowded and rough. Energies are electronic, with no zero-point energy unless they say so. The slab is Ti24Si48, with its lowest 36 atoms held, in a cell of 1.11 nm² by 25 Å, with a dipole correction. Its k-mesh is 2×2 shifted for structures and 3×3 shifted for energies, which are extrapolated from a Gaussian smearing of 0.2 eV. Each energy had a search for lower electronic states. rev-vdW-DF2's also tested for a magnet, and the other methods have spin only where it found one. Wavenumbers are with the slab held still, so by the reduced mass the stretch of a bond to one of its atoms is too low, by up to about half where that atom is much the lighter. Reactants and products are each at their lowest found, and apart, from runs that aren't among those timed here. Atoms count as bonded within 1.22 times the sum of their covalent radii plus 0.1 Å, and hollows of different stacking aren't told apart.", "search": "The learned potential PET-MAD began 18 scans and 40 guesses with the bonds half made, and refined the lowest, which it also tried at 24 other places. Another learned potential climbed from 32 copies of the lowest tops. DFT tried 3 of the lowest paths, and a lower one may exist. Moves between sites and conformers are taken to be faster than the step. One calculator jumped between all these structures, which is the likely cause of any warning on its trajectory's energy.", "known_errors": ["Against 15 barriers of small molecules on Ru, Rh, Ir and NiAl, derived from measurements (three are those of functionals that match molecular beams, one of them RPBE), the mean absolute error was 0.41 eV (46% of the mean size) in rev-vdW-DF2, 0.50 (55%) in r²SCAN+rVV10, 0.35 (39%) in optB88-vdW and 0.16 (18%) in RPBE. On average rev-vdW-DF2 put the 7 from the gas 0.56 eV (77%) too low, the 5 splittings on the surface 0.29 eV (31%) too low and the 3 recombinations 0.28 eV (22%) too high. In rev-vdW-DF2, 29 differences between them of over 0.2 eV (0.87 on average) were 58% off, and 86% had the right sign. So rev-vdW-DF2 missed our pass mark (0.2 eV and 25%, with differences under 50% off and 85% right in sign). RPBE met it. Trends between faces are barely tested. No measured case had a halogen, a precursor or a large ligand, or was on Mo or a silicide.", "In all 26 whole reactions that were checked against tabulated enthalpies (of metal halides, carbonyls and RuO₄), all four methods put the way from the gaseous precursor to the film too far uphill, by a mean 1.6 to 1.9 eV a molecule (47% to 57% of the mean size). Their spread doesn't show this error, and how it's shared among the steps is unknown.", "A random 162 steps were searched again on PET-MAD alone, about three times as hard and from another seed. In rev-vdW-DF2 its top was over 0.1 eV lower (about 14% of a typical barrier) in 24, and that much higher in 11. Only 10 of the lower ones were converged saddles that lead to the products, and those were at most 0.5 eV lower.", "As a test of the program alone, VASP made r²SCAN+rVV10 single points on the same structures for 1099 steps of smaller fragments without spin. Its barriers differed from our DFT code's by a mean 0.004 eV (0.6% of their mean size), and by at most 0.03."], "outcome": "The top is a saddle that was converged on DFT's forces, with a negative curvature along its mode. DFT relaxations from its two sides gave the structures before and after it. Those could stop at 0.05 eV/Å, so either may be a shelf and no true minimum.", "top_above_the_reactants_eV": {"rev-vdW-DF2": 1.18, "r²SCAN+rVV10": 1.09, "optB88-vdW": 1.11, "RPBE": 1.21, "range": "0.12 eV, 10% of their mean size (0.09 eV without RPBE)"}, "reaction_energy_eV": {"rev-vdW-DF2": 0.96, "r²SCAN+rVV10": 0.97, "optB88-vdW": 0.93, "RPBE": 0.85, "range": "0.12 eV, 13% of their mean size (0.04 eV without RPBE)", "signs": "agree"}, "rates": {"about": "By transition-state theory, at kT/h over the highest in free energy of the top and the two sides, with no tunnelling, diffusion or count of equivalent paths. Where two fragments meet, a constant is per site, and is to be multiplied by both coverages. The adsorbate's atoms vibrate harmonically on a rigid slab, with imaginary modes and those under 50 cm⁻¹ raised to that, which understates the entropy of what is loosely bound.", "°C": [200, 300, 400], "forward": {"rev-vdW-DF2_zero_point_change_to_the_top_eV": -0.01, "rev-vdW-DF2_prefactor_over_the_top_at_300_°C_per_s": "4.8e+12", "log10_rate_constant_per_s": {"rev-vdW-DF2": [0.2, 2.4, 3.9], "r²SCAN+rVV10": [1.1, 3.2, 4.6], "optB88-vdW": [0.9, 3.0, 4.4], "RPBE": [-0.1, 2.1, 3.7], "range": [1.2, 1.1, 0.9], "range_without_RPBE": [0.9, 0.8, 0.7]}}, "backward": {"rev-vdW-DF2_zero_point_change_to_the_top_eV": 0.0, "rev-vdW-DF2_prefactor_over_the_top_at_300_°C_per_s": "1.6e+12", "log10_rate_constant_per_s": {"rev-vdW-DF2": [9.8, 10.2, 10.5], "r²SCAN+rVV10": [10.9, 11.1, 11.3], "optB88-vdW": [10.2, 10.6, 10.8], "RPBE": [8.4, 9.1, 9.5], "range": [2.5, 2.0, 1.8], "range_without_RPBE": [1.1, 0.9, 0.8]}}}, "in_rev-vdW-DF2": {"apart": {"TiF2*": "Ti to 3 Si and 2 Ti; F to 1 Ti (×2)", "TiF*": "Ti to 3 Si and 2 Ti; F to 1 Ti", "F*": "F to 1 Ti"}, "along_the_path": {"before": {"eV_against_the_top_on_the_structures_mesh": -1.2, "parting_Ti1–F3_Å": 1.95, "bonded": "Ti to 3 Si and 2 Ti; F to 1 Ti (×2)"}, "top": {"eV_against_the_top_on_the_structures_mesh": 0.0, "parting_Ti1–F3_Å": 3.19, "bonded": "Ti to 4 Si and 2 Ti; F to 1 Ti (×2)"}, "after": {"eV_against_the_top_on_the_structures_mesh": 0.0, "parting_Ti1–F3_Å": 3.45, "bonded": "Ti to 4 Si and 3 Ti; F to 1 Ti (×2)"}}, "at_the_top": {"bonds_to_the_slab_Å": {"Ti1–Si(s)": [2.4, 2.42, 2.45, 3.05], "Ti1–Ti(s)": [2.59, 3.09], "F2–Ti(s)": [2.02], "F3–Ti(s)": [1.81]}, "own_bonds_Å": {"Ti1–F2": 1.97}, "bader_charge_e": -0.15, "bader_charges_e": {"Ti1": 1.24, "F2": -0.72, "F3": -0.67}, "work_function_eV": {"clean": 4.38, "with_it": 4.87}, "d_band_centre_of_the_bonded_atoms_when_clean_eV": 0.95, "largest_move_of_a_slab_atom_Å": 1.02, "wavenumbers_cm-1": "64 117 148 154 220 257 313 494 545", "structure_Å": "Ti1 0.00 0.00 0.50; F2 -0.34 -1.49 1.75; F3 2.70 0.85 1.97; Si(s) 1.35 0.92 -2.07; Si(s) 1.69 -1.25 -0.70; Si(s) -1.93 -0.52 -0.91; Si(s) 0.36 2.35 0.15; Ti(s) -0.50 -2.49 0.00; Ti(s) 2.94 0.90 0.18"}}, "doubts": ["Some of these results are doubtful; see the notes after them."], "notes_on_the_results": {"doubts": ["On a rigid slab the saddle has no imaginary mode, so its lowest one is left out of the rates.", "The top moves an atom of the slab by 1.02 Å, so it doesn't simply lie on the face as that was cut."]}, "run_times": ["a search for a fragment's poses with the learned potential PET-MAD (75 atoms): 423 s on 16 vCPUs (Intel Xeon).", "a search for a step's saddles with the learned potential PET-MAD (75 atoms): 835 s on 16 vCPUs (AMD EPYC).", "rev-vdW-DF2 search for a saddle and its ends in our DFT code, with the learned potential PET-MAD choosing the steps, 2 runs (75 atoms): 537 to 789 s each on 16 vCPUs (AMD EPYC, Intel Xeon).", "rev-vdW-DF2 relaxation of a slab in our DFT code (72 atoms): 31 s on 16 vCPUs (AMD EPYC).", "rev-vdW-DF2 single point on a slab in our DFT code, with a search for lower electronic states, 3 runs (72 to 75 atoms): 14 to 344 s each on 16 vCPUs (AMD EPYC).", "r²SCAN+rVV10 single point on a slab in our DFT code, with a search for lower electronic states, 2 runs (72 to 75 atoms): 88 to 104 s each on 16 vCPUs (AMD EPYC).", "optB88-vdW single point on a slab in our DFT code, with a search for lower electronic states, 2 runs (72 to 75 atoms): 31 to 68 s each on 16 vCPUs (AMD EPYC, Intel Xeon).", "RPBE single point on a slab in our DFT code, with a search for lower electronic states, 2 runs (72 to 75 atoms): 40 to 129 s each on 16 vCPUs (Intel Xeon).", "searches for saddles and their ends with a learned potential, and not DFT (75 atoms): 35 s on one shared H100.", "rev-vdW-DF2 force constants of an adsorbate by finite differences in our DFT code (75 atoms): 451 s on 16 vCPUs (Intel Xeon)."]}